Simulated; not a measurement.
{"formula": "Cr5SiB2", "space_group": "I4/mcm", "property": "orbital make-up of the electronic states", "method": {"name": "r²SCAN, with Löwdin's projections of the states", "program": "our DFT code", "known_error": "In our tests on 61 crystals, our DFT code and VASP agreed within 0.05 eV on a centre and 1 point on a share nine times in ten, but another choice of orbitals often changes a share by 10 to 60% of itself, and typically moves a centre by 0.1 eV, or by 0.3 for an early metal's d and 0.7 for a metal's p."}, "notes": ["Our DFT code projects the states on free atoms' orbitals, made orthogonal by Löwdin's method, and our own script averages over energy, so counts and shares are approximate.", "A shell's centre is the mean energy of the middle 80% of its filled states, over all its element's atoms, and its marks are the means around their 10% and 90% points. Its count includes its share of the bonds, so a formally empty shell has one too.", "Energies are from the Fermi level, and states are counted down to −17 eV. A shell may have gaps between its marks, so its centre is a mean and needn't be a level. Weight in a distant band can pull a mark far out, and the centre too.", "Densities of states are of both spins, and are converged to about 5%, except beside narrow peaks and in dips. Those at the Fermi level are averaged over about 0.1 eV, so beside a steep edge they take in its tail.", "The rest of the states lies in shells that aren't named, such as most elements' outer s, or in no orbital, as between the atoms. Most metals' empty p shells aren't projected on, so their neighbours' counts and shares take in part of that weight.", "The remaining notes are on the crystal's structure and ground state.", "r²SCAN puts the magnetic metals Cr, Fe and Co too low in energy beside many of their compounds, so one that has been made can seem unstable, most of all where that element is among its competing phases.", "r²SCAN can give a metal moments that are too large, or that the real one lacks, and can choose the wrong order."], "values": {"filled_shells": {"Cr 3d": {"electrons_per_atom": 5.1, "centre_eV": -2.63, "lower_mark_eV": -5.6, "upper_mark_eV": -0.6}, "Si 3p": {"electrons_per_atom": 3.0, "centre_eV": -4.18, "lower_mark_eV": -6.4, "upper_mark_eV": -2.3}, "B 2p": {"electrons_per_atom": 2.6, "centre_eV": -4.45, "lower_mark_eV": -7.9, "upper_mark_eV": -2.2}}, "states_at_the_fermi_level_per_eV_per_atom": 0.34, "mean_states_per_eV_per_atom_in_ranges_from_the_fermi_level": {"−1.5 to 0 eV": 0.51, "−0.3 to 0 eV": 0.48, "0 to 0.3 eV": 0.52, "0 to 1.5 eV": 0.97}, "shares_at_the_fermi_level_percent": {"Cr 3d": 92, "B 2p": 3, "Si 3p": 2, "the rest": 3}, "states_at_the_fermi_level_per_eV_per_atom_of_its_element": {"Cr 3d": 0.51, "Si 3p": 0.06, "B 2p": 0.038}}, "structure": {"cell": {"a": 5.675, "c": 10.379}, "sites": [["Cr", "4c", 0, 0, 0], ["Cr", "16l", 0.1695, 0.6695, 0.1358], ["Si", "4a", 0, 0, 0.25], ["B", "8h", 0.3821, 0.8821, 0]], "relaxed_in": "r²SCAN", "starting_structure": "a calculated one from the Materials Project"}, "ground_state": {"method": "r²SCAN", "program": "our DFT code", "energy_above_hull_meV_per_atom": 27, "magnetic_order": "antiferromagnetic"}, "notes_on_the_results": {"notes": ["Within 1.5 eV of the Fermi level the density of states, per eV and atom and averaged over about 0.1 eV, is highest (1.27) at +0.80 eV. Within 1.5 eV of the Fermi level it is lowest (0.34) at −0.05 eV."]}, "run_times": {"this_property": ["Our DFT code, r²SCAN single point with density of states (32 atoms, 144 k-points, 1,008-point k-mesh for the density of states, spin-polarised): 2.4 min on 16 vCPUs (AMD EPYC)."]}}